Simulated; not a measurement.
{"formula": "VMoO5", "space_group": "P4/n", "property": "lattice thermal conductivity", "of": {"temperature_K": 600}, "method": {"name": "the phonons' Boltzmann equation with three-phonon, four-phonon and isotope scattering but none by spins, and wave-like tunnelling between branches, on forces from r²SCAN+U+rVV10", "program": "The DFT code, phono3py 4.13 and FourPhonon 1.3, with our own scripts for the force constants", "known_error": "In our test of r²SCAN near 300 K on 44 crystals that are bonded in three dimensions, it lay typically 13% above single crystals' measured values and 50% above polycrystals', and one in ten was off by a factor of 2. None of those was a metal or a magnet, or held hydrogen."}, "notes": ["The conductivity is a mean over directions, for the perfect lattice as it is at 0 K, whether or not that survives to this temperature.", "The force constants were fitted to the forces in 100 randomly displaced supercells, with Born charges found by perturbation theory with PBEsol+U, on the crystal as relaxed in that.", "The forces are those of its antiferromagnetic order at 0 K. Heat that the spins carry is left out, and so is their scattering of phonons. In our test at 300 K, MnF₂, MnO and MnTe, and NiO and Fe₂O₃ with a U, came out at 0.7 to 1.4 times their measured conductivities, but Cr₂O₃ at 3.4 times.", "The strongest bonds set the cubic forces' share, which says little of a loosely held atom.", "The carriers' medians are weighted by the heat that each mode carries, and that of the free path needn't be the product of the other two. These medians follow whichever modes still carry the heat, so more scattering can raise them.", "The carriers' speed along a direction is only its part that way, and the figures that name no direction are of the mean.", "Branches are counted from the lowest at each wavevector.", "The phonons' mesh has 539 wavevectors, and a listed mode's share of the heat is that of all its equivalent wavevectors together. The modes nearest Γ also stand for the longer waves that the mesh misses, so their shares, and those of the lowest frequencies, depend on the mesh.", "Tunnelling between branches is in the conductivity, and is left out of the shares of the heat and of the medians. Tunnelling isn't calculated again for any figure in grains, with one isotope or without four-phonon scattering.", "The grains' walls are taken to scatter every phonon.", "The heat capacity and the diffusivity too are the vibrations' alone.", "Wavevectors q are in the reciprocal axes of the conventional cell.", "The remaining notes are on the crystal's structure and ground state.", "r²SCAN+U+rVV10 can choose the wrong magnetic order, or give one to a crystal that really has none.", "A U can give moments to a compound with one d electron that really has none, as it does the metal SrVO₃, and VO₂, whose ions really pair."], "values": {"conductivity_W_per_m_K": 3.0, "conductivity_by_axis_W_per_m_K": {"a": 3.7, "b": 3.7, "c": 1.8}, "isotopically_pure_conductivity_W_per_m_K": 3.1, "conductivity_in_100_nm_grains_W_per_m_K": 2.6, "lattice_thermal_diffusivity_mm2_per_s": 1.0, "isochoric_heat_capacity_MJ_per_m3_K": 2.94, "heat_carriers": {"median_free_path_nm": 11, "median_speed_km_per_s": 2.8, "median_lifetime_ps": 4.0, "percent_of_heat_capacity_that_carries_half_the_heat": 1.2}, "heat_carriers_along_the_best_direction": {"median_speed_km_per_s": 2.3, "median_lifetime_ps": 4.6, "percent_of_heat_capacity_that_carries_half_the_heat": 0.63}, "heat_carriers_along_the_worst_direction": {"median_speed_km_per_s": 1.8, "median_lifetime_ps": 1.6, "percent_of_heat_capacity_that_carries_half_the_heat": 1.3}, "frequency_below_which_heat_is_carried_cm-1": {"50%": 62, "90%": 303}, "percent_of_heat_by_frequency_cm-1": {"0 to 100": 68, "100 to 200": 15, "200 to 300": 7, "300 to 400": 4, "400 to 500": 1, "500 to 600": 0, "600 to 700": 0, "700 to 800": 0, "800 to 900": 2, "over 900": 3}, "percent_of_heat_by_branch": {"1": 19, "2": 27, "3": 21, "4": 6, "5": 1, "6": 1, "7 to 42": 25}, "modes_that_carry_the_most_heat": [{"branch": 2, "at": "q = (1/7, 0, 0)", "equivalent_wavevectors": 4, "frequency_cm-1": 23, "speed_km_per_s": 3.2, "lifetime_ps": 50, "percent_of_heat": 6.4}, {"branch": 3, "at": "q = (1/7, 0, 0)", "equivalent_wavevectors": 4, "frequency_cm-1": 40, "speed_km_per_s": 5.2, "lifetime_ps": 13, "percent_of_heat": 4.4}, {"branch": 2, "at": "q = (1/7, 0, 1/11)", "equivalent_wavevectors": 8, "frequency_cm-1": 32, "speed_km_per_s": 3.0, "lifetime_ps": 16, "percent_of_heat": 3.2}, {"branch": 3, "at": "q = (1/7, 0, 1/11)", "equivalent_wavevectors": 8, "frequency_cm-1": 49, "speed_km_per_s": 4.5, "lifetime_ps": 5.9, "percent_of_heat": 2.6}, {"branch": 3, "at": "q = (1/7, 1/7, 0)", "equivalent_wavevectors": 4, "frequency_cm-1": 51, "speed_km_per_s": 4.8, "lifetime_ps": 9.5, "percent_of_heat": 2.4}, {"branch": 2, "at": "q = (1/7, 1/7, 1/11)", "equivalent_wavevectors": 8, "frequency_cm-1": 47, "speed_km_per_s": 3.4, "lifetime_ps": 9.4, "percent_of_heat": 2.2}, {"branch": 3, "at": "q = (1/7, 1/7, 1/11)", "equivalent_wavevectors": 8, "frequency_cm-1": 58, "speed_km_per_s": 4.3, "lifetime_ps": 5.1, "percent_of_heat": 1.9}, {"branch": 1, "at": "q = (1/7, 0, 0)", "equivalent_wavevectors": 4, "frequency_cm-1": 22, "speed_km_per_s": 3.0, "lifetime_ps": 15, "percent_of_heat": 1.8}], "heat_capacity_weighted_anharmonic_linewidth_percent_of_frequency": 4.0, "cubic_forces_at_classical_thermal_displacements_percent_of_harmonic": 20, "four_phonon_percent_of_heat_carrying_phonons_scattering": 15, "tunnelling_percent_of_conductivity": 17}, "structure": {"origin_choice": 2, "cell": {"a": 6.553, "c": 4.127}, "sites": [["V", "2c", 0.25, 0.25, 0.3434], ["Mo", "2a", 0.25, 0.75, 0], ["O", "2c", 0.25, 0.25, 0.7326], ["O", "8g", 0.0367, 0.6911, 0.7563]], "relaxed_in": "r²SCAN+U+rVV10 (U = 1 eV on V and 2.7 eV on Mo)", "starting_structure": "a measured one from the Crystallography Open Database"}, "ground_state": {"method": "r²SCAN+U+rVV10", "program": "dft", "energy_above_hull_meV_per_atom": 5, "magnetic_order": "antiferromagnetic"}, "notes_on_the_results": {"notes": ["The conductivity would be 21% higher without four-phonon scattering, and 1% lower in the relaxation-time approximation.", "Our own correction for the longest sound waves, which phono3py's mesh samples poorly, gives 10% of the conductivity.", "A separate calculation of its harmonic spectrum, by frozen waves, found no imaginary mode at its own wavevectors.", "The remaining notes are on the crystal's structure and ground state.", "An estimate puts this formula's other structure higher. It rests on a stored DFT result in the DFT code's r²SCAN+U, shifted by a fit to the scale of the DFT code's r²SCAN+U+rVV10. Only the shift depends on a structure that a learned potential relaxed."]}, "run_times": {"this_property": ["Drawing of randomly displaced supercells: 2 s on 4 vCPUs (AMD EPYC).", "r²SCAN+U+rVV10 single point, 104 runs (spin-polarised): from 55 s (42 atoms, 12 k-points) to 8.6 min (70 atoms, 3×3×3 k-mesh) on 16 vCPUs, summing to 4.6 h.", "PBEsol+U single point, 4 runs (14 atoms, spin-polarised): from 6 s to 10 s (both of those: 24 k-points, light settings) on 4 vCPUs (AMD EPYC), summing to 32 s.", "PBEsol+U search for the lowest filling of the orbitals, 2 runs (14 atoms, 16 k-points, spin-polarised, light settings): 4 to 5 s each on 4 vCPUs (AMD EPYC).", "PBEsol+U relaxation, 2 runs (14 atoms, 48 k-points, spin-polarised): 26 s (4 steps) and 95 s (13 steps) on 4 vCPUs (AMD EPYC).", "PBEsol+U relaxation (14 atoms, 192 k-points, spin-polarised, 2 steps): 13 s on 16 vCPUs (AMD EPYC).", "PBEsol+U single point with band energies (14 atoms, 192 k-points, bands at 70 k-points, spin-polarised): 27 s on 16 vCPUs (AMD EPYC).", "PBEsol+U single point with band energies, 2 runs (14 atoms, 192 k-points, spin-polarised): 31 s (bands at 6 k-points) and 33 s (bands at 16 k-points) on 4 vCPUs (AMD EPYC).", "PBEsol+U DFPT permittivity and Born charges with their ground state (14 atoms, 72 k-points, 288-point k-mesh for the field's response in a reduced basis, spin-polarised): 95 s on 16 vCPUs (AMD EPYC).", "phono3py and FourPhonon, phonon Boltzmann transport with three-phonon scattering and randomly sampled four-phonon processes, after a fit of force constants to given forces (14 atoms, 539 three-phonon q-points): 3.4 min on 16 vCPUs (Intel Xeon).", "Together these used 75 vCPU-hours."]}}